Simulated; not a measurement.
{"formula": "ZrCuAg", "space_group": "P-6m2", "property": "Bader charges", "method": {"name": "r²SCAN, with Bader's analysis of the density", "program": "our DFT code", "known_error": "In our tests on over 100 crystals, our DFT code's and VASP's mean charges of an element differed by 0.01 e in the median, and by about 0.3 e at most, in perchlorates, where our DFT code's match a calculation with all the electrons."}, "notes": ["A Bader charge is not an oxidation state: in a salt it's usually smaller, and in an alloy it also counts how the atoms share the space.", "Our own script averages the atoms' charges, and gives any maximum of the density on a bond between two like atoms of a non-metal or metalloid to those atoms.", "Electrons between the atoms, as in an electride, count as an atom's unless the density has a maximum there."], "values": {"mean_charges_e": {"Zr": 1.27, "Cu": -0.5, "Ag": -0.77}, "mean_basin_volumes_Å3": {"Zr": 15.2, "Cu": 16.0, "Ag": 19.5}}, "structure": {"cell": {"a": 4.533, "c": 2.847}, "sites": [["Zr", "1a", 0, 0, 0], ["Cu", "1d", "1/3", "2/3", 0.5], ["Ag", "1f", "2/3", "1/3", 0.5]], "relaxed_in": "r²SCAN", "starting_structure": "a calculated one from the Alexandria database"}, "ground_state": {"method": "r²SCAN", "program": "our DFT code", "energy_above_hull_meV_per_atom": 81, "magnetic_order": "none"}, "run_times": {"this_property": ["Our DFT code, r²SCAN single point with Bader charges (3 atoms, 5,175 k-points): 17 s on 4 vCPUs (AMD EPYC)."]}}